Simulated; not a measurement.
{"formula": "RbCrVI6", "space_group": "P312", "property": "magnetocrystalline anisotropy and orbital moments", "method": {"name": "r²SCAN with spin–orbit coupling, in the projected form, by second variation", "program": "dft", "known_error": "On insulators with first-row d³ or high-spin d⁵ ions in our tests, it missed the measured anisotropy by up to 0.35 meV per magnetic atom. On eight of those in the DFT code, second variation missed by up to 0.13 meV, which was half of that crystal's measured value, and gave the wrong sign for one with a tiny anisotropy. r²SCAN has no unique form for spins that can tilt. On 60 random magnets with small cells, in the DFT code but with older PAW data and coarser k-meshes, the spin–orbit part in its multicollinear form, which we trust less, differed from the projected form's by a median of 21%, and had the other sign for 6. In the projected form, second variation came within 10% of self-consistent runs for 56 of the 58 of those that had both."}, "notes": ["These values belong to the calculated collinear order, which may well not be the real one, and another order would have others.", "None of the insulators with first-row d³ or high-spin d⁵ ions that we set against measurement had a measured anisotropy over 0.3 meV per magnetic atom. Where the calculated one was larger, PBE and r²SCAN have differed by as much as a factor of two or three.", "The anisotropy is for 0 K, and includes the dipolar energy. We haven't tested the orbital moments against measurements.", "The remaining notes are on the crystal's structure and ground state.", "In our tests on five chlorides and bromides, the gap in r²SCAN with a U was up to 1.5 eV too narrow.", "r²SCAN+U+rVV10 can choose the wrong magnetic order, or give one to a crystal that really has none."], "caution": "The crystal's structure or ground state is in some doubt; see the notes after the results.", "values": {"anisotropy_constant_MJ_per_m3": 0.33, "anisotropy_energy_meV_per_magnetic_atom": 0.37, "easy_axis": "c", "direction_is_clear_of_the_known_error": true, "spin_magnetisation_T": 0.19, "orbital_moments_μB": {"spins along c": {"Cr": 0.058, "V": 0.003, "I": 0.015}, "spins along [1 −1 0]": {"Cr": 0.051, "V": 0.003, "I": 0.014}}}, "structure": {"cell": {"a": 7.204, "c": 8.077}, "sites": [["Rb", "1a", 0, 0, 0], ["Cr", "1d", "1/3", "2/3", 0.5], ["V", "1f", "2/3", "1/3", 0.5], ["I", "6l", 0.0086, 0.3668, 0.6968]], "relaxed_in": "r²SCAN+U+rVV10 (U = 1 eV on Cr and 1 eV on V)", "starting_structure": "a calculated one from the Alexandria database"}, "ground_state": {"method": "r²SCAN+U+rVV10", "program": "dft", "energy_above_hull_meV_per_atom": 46, "magnetic_order": "ferromagnetic", "kind_of_order_is_decided_in_this_method": false}, "notes_on_the_results": {"notes": ["Spin–orbit coupling is added to the collinear state by second variation. In r²SCAN the spin moments within atomic spheres are Cr 3.16, V 2.60, I −0.04 μB. This calculation leaves out the U, so its moments and gap differ from the ground state's. The magnetic atoms are taken to be those of Cr and V. Without spin–orbit coupling, and on a rough k-mesh, the gap is about 0.6 eV.", "The easy axis is c. Spins at right angles to it, along [1 −1 0], cost 0.373 meV per magnetic atom more, so K = 0.329 MJ/m³, to within about 0.005 from the k-points and their smearing.", "In meV per magnetic atom, the energy along [1 −1 0] less that along c is made of +0.390 from spin–orbit coupling in second variation and −0.018 from the dipolar fields between the atoms (without a sample's shape). Half the change in each element's spin–orbit energy is Rb −0.002, Cr −0.009, V +0.044, I +0.302. That splits what two elements cause together equally between them, and would add up to the first part if second order were exact.", "Orbital moments are means over a site's atoms, projected on orthogonalised (Löwdin) atomic orbitals, in second variation, and positive where parallel to the atom's spin.", "The anisotropy field 2|K|/M would be 4.3 T and the hardness 3.34, but no field, magnetic hardness or energy product is given as a value where μ₀M is under 0.2 T.", "The dipolar part is summed over the spin density of the run without spin–orbit coupling. It leaves out each atom's field on itself, taking an atom to be all the points that lie nearest to it.", "In its projected form, r²SCAN sees the spin density only along the direction that is being tested, so a tilt of the spins away from that direction has no exchange field.", "The finest k-mesh has 512 points, with a smearing of 0.05 eV. The directions are compared by their free energies at that smearing. The PAW data and the cutoff, of 528 eV, are the defaults of the DFT code.", "The remaining notes are on the crystal's structure and ground state.", "The magnetic order is undecided, since the lowest states are too close to rank with confidence.", "The gap depends on the order: in r²SCAN+U+rVV10 and on the same k-points, another state, with opposed spins and no net moment, has a gap that is 0.06 eV wider."]}, "run_times": {"this_property": ["r²SCAN single point (9 atoms, 4×4×4 k-mesh, spin-polarised): 59 s on 4 vCPUs (Intel Xeon).", "NumPy and SciPy, dipolar sum over the spin density: 20 s on 4 vCPUs (Intel Xeon).", "r²SCAN single point with force-theorem magnetic anisotropy, continued from the converged state (9 atoms, 4×4×4 k-mesh, 8×8×8 k-mesh for the non-self-consistent bands, spin-polarised): 6.5 min on 4 vCPUs (Intel Xeon).", "Together these used 31 vCPU-minutes."]}}